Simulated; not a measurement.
{"series": "decomposition of an adsorbed fragment, as the crystal changes (reaction: CH₃* → CH₂* + H*; face: (110); cover of the other sites: none; site: two bonded surface atoms; other atom's group: H)", "what_changes": "the crystal", "about": "These values are gathered from the members' own records, and the series may have further members that aren't given here. A pair of members is compared in the methods that have both. The methods disagree on it if two put it in opposite orders, each by more than any stated margin, and it's otherwise too close to tell if one is within that margin. Signs are counted likewise. A percentage is null where the mean size is within the margin. Agreement between methods doesn't show that they're right.", "quantities": [{"quantity": "the barrier from the lowest earlier minimum on the surface to the saddle, in eV", "methods_and_checks": ["Plane-wave PAW DFT on slabs in the DFT code, with no zero-point terms. A learned potential proposed the structures, r²SCAN+rVV10 converged them, and any other method is a single point on those. This sort of step missed our check against measurements. Against a barrier that we estimated from the measured lifetime of SiH₃ on Si(001) and an assumed prefactor, with zero-point terms added and the lowest of our mechanisms, r²SCAN+rVV10 was 0.34 eV too low (36% of its size). On the same structures the error was 0.34 eV (37%) in HSE06-D3(BJ), 0.53 eV (56%) in rev-vdW-DF2, 0.40 eV (43%) in RPBE. RPBE has no dispersion term, so can put a state that dispersion binds, as it does a large adsorbed molecule, far too high. The methods' agreement is therefore also counted without it."], "members": [{"member": "GaAs, at two bonded surface atoms (Ga–CH₃ and As–H)", "r²SCAN+rVV10": 3.23, "HSE06-D3(BJ)": 3.4, "rev-vdW-DF2": 3.06, "RPBE": 3.2}, {"member": "GaSb, at two bonded surface atoms (Ga–CH₃ and Sb–H)", "r²SCAN+rVV10": 3.15, "HSE06-D3(BJ)": 3.42, "rev-vdW-DF2": 3.01, "RPBE": 3.13}, {"member": "InAs, at two bonded surface atoms (In–CH₃ and As–H)", "r²SCAN+rVV10": 3.31, "HSE06-D3(BJ)": 3.47, "rev-vdW-DF2": 3.14, "RPBE": 3.27, "ωB97M-V": 3.76}, {"member": "InP, at two bonded surface atoms (In–CH₃ and P–H)", "note": "Its own record lists a doubt.", "r²SCAN+rVV10": 2.88, "HSE06-D3(BJ)": 3.05, "rev-vdW-DF2": 2.71, "RPBE": 2.88, "ωB97M-V": 3.31}], "agreement": {"margin": 0.03, "all methods but RPBE": {"on_each_member's_sign": {"agree": 4, "disagree": 0}, "on_each_pair's_order": {"agree": 5, "disagree": 0, "too_close_to_tell": 1}}, "all methods": {"on_each_member's_sign": {"agree": 4, "disagree": 0}, "on_each_pair's_order": {"agree": 5, "disagree": 0, "too_close_to_tell": 1}}, "HSE06-D3(BJ) against r²SCAN+rVV10": {"on_each_member's_sign": {"agree": 4, "disagree": 0}, "on_each_pair's_order": {"agree": 5, "disagree": 0, "too_close_to_tell": 1}, "mean_difference": 0.193, "mean_absolute_difference_as_percent_of_the_mean_size": 6.1, "mean_absolute_difference_in_changes_between_members_as_percent_of_their_mean_size": 24.1}, "rev-vdW-DF2 against r²SCAN+rVV10": {"on_each_member's_sign": {"agree": 4, "disagree": 0}, "on_each_pair's_order": {"agree": 6, "disagree": 0}, "mean_difference": -0.162, "mean_absolute_difference_as_percent_of_the_mean_size": 5.2, "mean_absolute_difference_in_changes_between_members_as_percent_of_their_mean_size": 6.6}, "ωB97M-V against r²SCAN+rVV10": {"on_each_member's_sign": {"agree": 2, "disagree": 0}, "on_each_pair's_order": {"agree": 1, "disagree": 0}, "mean_difference": 0.44, "mean_absolute_difference_as_percent_of_the_mean_size": 14.2, "mean_absolute_difference_in_changes_between_members_as_percent_of_their_mean_size": 4.7}, "RPBE against r²SCAN+rVV10": {"on_each_member's_sign": {"agree": 4, "disagree": 0}, "on_each_pair's_order": {"agree": 6, "disagree": 0}, "mean_difference": -0.0225, "mean_absolute_difference_as_percent_of_the_mean_size": 0.7, "mean_absolute_difference_in_changes_between_members_as_percent_of_their_mean_size": 9.5}}}, {"quantity": "the largest rise on the whole way from the reactants to the products, any desorption included, in eV", "methods_and_checks": ["Plane-wave PAW DFT on slabs in the DFT code, with no zero-point terms. A learned potential proposed the structures, r²SCAN+rVV10 converged them, and any other method is a single point on those. This sort of step missed our check against measurements. Against a barrier that we estimated from the measured lifetime of SiH₃ on Si(001) and an assumed prefactor, with zero-point terms added and the lowest of our mechanisms, r²SCAN+rVV10 was 0.34 eV too low (36% of its size). On the same structures the error was 0.34 eV (37%) in HSE06-D3(BJ), 0.53 eV (56%) in rev-vdW-DF2, 0.40 eV (43%) in RPBE. RPBE has no dispersion term, so can put a state that dispersion binds, as it does a large adsorbed molecule, far too high. The methods' agreement is therefore also counted without it."], "members": [{"member": "GaAs, at two bonded surface atoms (Ga–CH₃ and As–H)", "r²SCAN+rVV10": 3.23, "HSE06-D3(BJ)": 3.4, "rev-vdW-DF2": 3.06, "RPBE": 3.2}, {"member": "GaSb, at two bonded surface atoms (Ga–CH₃ and Sb–H)", "r²SCAN+rVV10": 3.15, "HSE06-D3(BJ)": 3.42, "rev-vdW-DF2": 3.01, "RPBE": 3.13}, {"member": "InAs, at two bonded surface atoms (In–CH₃ and As–H)", "r²SCAN+rVV10": 3.31, "HSE06-D3(BJ)": 3.47, "rev-vdW-DF2": 3.14, "RPBE": 3.27, "ωB97M-V": 3.76}, {"member": "InP, at two bonded surface atoms (In–CH₃ and P–H)", "note": "Its own record lists a doubt.", "r²SCAN+rVV10": 2.88, "HSE06-D3(BJ)": 3.05, "rev-vdW-DF2": 2.71, "RPBE": 2.88, "ωB97M-V": 3.31}], "agreement": {"margin": 0.03, "all methods but RPBE": {"on_each_member's_sign": {"agree": 4, "disagree": 0}, "on_each_pair's_order": {"agree": 5, "disagree": 0, "too_close_to_tell": 1}}, "all methods": {"on_each_member's_sign": {"agree": 4, "disagree": 0}, "on_each_pair's_order": {"agree": 5, "disagree": 0, "too_close_to_tell": 1}}, "HSE06-D3(BJ) against r²SCAN+rVV10": {"on_each_member's_sign": {"agree": 4, "disagree": 0}, "on_each_pair's_order": {"agree": 5, "disagree": 0, "too_close_to_tell": 1}, "mean_difference": 0.193, "mean_absolute_difference_as_percent_of_the_mean_size": 6.1, "mean_absolute_difference_in_changes_between_members_as_percent_of_their_mean_size": 24.1}, "rev-vdW-DF2 against r²SCAN+rVV10": {"on_each_member's_sign": {"agree": 4, "disagree": 0}, "on_each_pair's_order": {"agree": 6, "disagree": 0}, "mean_difference": -0.162, "mean_absolute_difference_as_percent_of_the_mean_size": 5.2, "mean_absolute_difference_in_changes_between_members_as_percent_of_their_mean_size": 6.6}, "ωB97M-V against r²SCAN+rVV10": {"on_each_member's_sign": {"agree": 2, "disagree": 0}, "on_each_pair's_order": {"agree": 1, "disagree": 0}, "mean_difference": 0.44, "mean_absolute_difference_as_percent_of_the_mean_size": 14.2, "mean_absolute_difference_in_changes_between_members_as_percent_of_their_mean_size": 4.7}, "RPBE against r²SCAN+rVV10": {"on_each_member's_sign": {"agree": 4, "disagree": 0}, "on_each_pair's_order": {"agree": 6, "disagree": 0}, "mean_difference": -0.0225, "mean_absolute_difference_as_percent_of_the_mean_size": 0.7, "mean_absolute_difference_in_changes_between_members_as_percent_of_their_mean_size": 9.5}}}, {"quantity": "the reaction energy, in eV"}]}